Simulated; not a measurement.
{"formula": "Ba4AuAsI2", "space_group": "P2/m", "property": "band gap", "method": {"name": "HSE06, without phonons or spin–orbit coupling", "program": "dft", "known_error": "In our tests HSE06 left no gap in two magnets that are measured to have one of about 1 eV or more."}, "notes": ["The calculation keeps the crystal's symmetry, so it could miss a gap that needs orbitals or charges to order, or atoms to pair.", "The remaining notes are on the crystal's structure and ground state.", "The ground state's two gaps alone don't show whether spin–orbit coupling has inverted the bands."], "structure": {"cell": {"a": 8.371, "b": 4.719, "c": 8.782, "beta": 108.45}, "sites": [["Ba", "2m", 0.2694, 0, 0.7874], ["Ba", "2n", 0.2348, 0.5, 0.2057], ["Au", "1a", 0, 0, 0], ["As", "1e", 0.5, 0.5, 0], ["I", "1f", 0, 0.5, 0.5], ["I", "1g", 0.5, 0, 0.5]], "relaxed_in": "r²SCAN+rVV10", "starting_structure": "a calculated one from the Alexandria database"}, "values": {"band_gap_eV": 0.0, "sizes_of_the_largest_moments_within_atomic_spheres_μB": {"Au": 0.14, "Ba": 0.11}}, "ground_state": {"method": "r²SCAN+rVV10", "program": "dft", "energy_above_hull_meV_per_atom": 44, "band_gap_eV": 0.0, "band_gap_with_spin_orbit_eV": 0.08, "magnetic_order": "antiferromagnetic"}, "notes_on_the_results": {"notes": ["The valence and conduction bands overlap, by at least 0.03 eV.", "The remaining notes are on the crystal's structure and ground state.", "Each spin is spread over several atoms or lies between them. The spin density's absolute value adds up to 1.92 μB per formula unit, and the moments within atomic spheres, without their signs, to 0.51. The state that counts as parallel spins has a net moment of 1.83 μB per formula unit. DFT often gives a metal weak moments that the real one lacks, so this one's may not be real."]}, "run_times": {"this_property": ["HSE06 single point with band energies (16 atoms, 18 k-points, bands at 13 k-points, spin-polarised): 3.7 min on 32 vCPUs (Intel Xeon)."]}}